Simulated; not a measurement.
{"formula": "BaFe2O(BO3)2", "space_group": "R32", "property": "altermagnetism and spin splitting", "method": {"name": "r²SCAN+U (U = 2.5 eV on Fe)", "program": "dft", "known_error": "Its classing of a given order agreed with a second analysis for all 137 antiferromagnets in our tests, so it is as sure as the calculated order and structure."}, "notes": ["These values belong to the calculated collinear order, which may well not be the real one, and another order would have others.", "The remaining notes are on the crystal's structure and ground state.", "In our tests on oxides, the gap in r²SCAN with a U missed measured ones by 0.5 eV on average, and was about as often too wide as too narrow.", "r²SCAN+U can choose the wrong magnetic order, or give one to a crystal that really has none."], "caution": "The crystal's structure or ground state is in some doubt; see the notes after the results.", "structure": {"cell": {"a": 5.148, "c": 25.485}, "sites": [["Ba", "3a", 0, 0, 0], ["Fe", "6c", 0, 0, 0.4303], ["B", "6c", 0, 0, 0.2658], ["O", "3b", 0, 0, 0.5], ["O", "18f", 0.0405, 0.4388, 0.9348]], "relaxed_in": "r²SCAN+U (U = 2.5 eV on Fe)", "starting_structure": "a calculated one from the Alexandria database"}, "values": {"is_altermagnet": false, "largest_spin_moment_within_a_sphere_μB": 3.68, "best_other_order_less_best_altermagnet_meV_per_magnetic_atom": -7.7}, "ground_state": {"method": "r²SCAN+U", "program": "dft", "energy_above_hull_meV_per_atom": 61, "magnetic_order": "antiferromagnetic"}, "notes_on_the_results": {"notes": ["In the calculated order, spins are opposed in all of the Fe–Fe pairs at 3.55 Å and in 2/3 at 5.15 Å. The real crystal's pattern can be another.", "It isn't an altermagnet, since a translation takes one spin's atoms to the other's, which makes the two spins' bands the same at every k-point. Of the orders that were searched, the best altermagnet lies 7.7 meV per Fe higher. That compares the best order of each sort on the structure and k-points of the search's rougher runs, and so leaves out what each gains by relaxing.", "The remaining notes are on the crystal's structure and ground state.", "In its magnetic order, a distortion shifts atoms by up to 0.01 Å, which is averaged out in the structure that is given."]}}